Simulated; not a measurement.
{"material": "amorphous SiO₂/largely crystalline HfO₂ with an oxide layer of 75% Pm and 25% Ce", "family": "dipole layers between amorphous silica and largely crystalline hafnia", "design": {"dopant": "Ce", "codopant": "Pm", "share": 75}, "added_cations_1e14_per_cm2": {"Ce": 1.81, "Pm": 5.44}, "method": "Learned potentials made this structure. NEP89 quenched the two films, and PET-MAD relaxed them, and then, with every mass set to 25 u, melted the middle of the stack at 5000 K, held it at 3200 K for 4.5 ps, cooled it to 1400 K in 9 ps and then to 100 K, and relaxed it. r²SCAN in our DFT code at 500 eV (PAW, Γ point, dipole correction) then relaxed it for up to 12 steps, towards 0.12 eV/Å. Atoms tagged 0 stayed where the potentials put them, and those tagged 2 moved as one body. The undoped stacks' and crystalline oxides' values were calculated beforehand in our DFT code, with the same PAW files. A threshold shift is the vacuum step of a blank, which is the same stack with a layer of HfO₂, less this stack's. The learned potential is poor for open 4f shells, so it melted La in place of Pm, and only the DFT relaxation tells the two apart. There Pm is trivalent, with its 4f electrons held in the core, so their levels are left out of the gap.", "check_against_measurements": "This method missed its check: for six elements, differences between mean shifts were 0.32 V off, where 0.25 was allowed and predicting no change gives 0.44. That supports a large change's direction, and not its size. The other quantities are unchecked. No measured shift was compared for Ce. No measured shift was compared for Pm.", "limits": "There is no silicon channel, gate metal or fixed charge, and the layer was put at the interface by hand. The potentials have no explicit long-range electrostatics. PET-MAD's energies favour large dipoles more than r²SCAN's do, so it probably exaggerates differences between layers. The slab's free faces can set its gap. The melt's height is fixed by an assumed volume for each oxide, which the added thickness mostly repeats.", "note": "This is one small glass. Its step scatters from glass to glass by 0.6 to 1.2 V, depending on the layer, so only the mean of many is a prediction. A state's shares are as our DFT code divides it among the atoms, and another division would give other shares.", "caution": "Some of these results are doubtful; see the notes after them.", "zero_of_the_shifts": "The blank only adds HfO₂ to HfO₂, which should shift nothing, yet its vacuum step lies 0.26 ± 0.05 V from that of the stack with no layer, for an unknown cause. So the zero of these shifts is unsure by about that much, and those from the blank were mostly more negative than the measured ones.", "threshold_shift_of_all_cells_V": {"mean": -0.546, "standard_error": 0.064, "cells": 127, "mean_from_the_stack_with_no_layer": -0.279}, "r2SCAN": {"vacuum_step_hafnia_less_silica_eV": -1.213, "slab_gap_eV": 1.484, "highest_filled_state_shares": {"Si": 0.01, "O": 0.94, "Hf": 0.04, "Pm": 0.0, "Ce": 0.01}, "lowest_empty_state_shares": {"Si": 0.0, "O": 0.04, "Hf": 0.0, "Pm": 0.0, "Ce": 0.95}, "threshold_shift_V": -0.205, "largest_force_left_eV_per_angstrom": 0.11, "dopants": {"Ce": {"effective_coordination_number": 4.41, "oxygen_bond_angstrom": 2.214, "share_of_its_oxygens_on_Si": 0.42, "share_of_its_oxygens_on_Hf": 0.67}, "Pm": {"effective_coordination_number": 5.78, "oxygen_bond_angstrom": 2.428, "share_of_its_oxygens_on_Si": 0.48, "share_of_its_oxygens_on_Hf": 0.62}}, "Si_O_Si_bridges": 40, "oxygens_on_one_Si": 16, "O_O_bonds": 0}, "structure_from_the_learned_potentials": {"cell_angstrom": [10.5, 10.5, 30.0], "elements": "Si O O Si Si Si Si O O Si Si O Si O O O O O O Si O O Si O O O O Si O Si O Si O O O O O O Si O O O Si O Si O Si Si O Si O Si Si O O Si O O O O O O O Si O Si O O O O O O O O O Hf Hf Hf O O O Hf O Hf O Hf O Hf Hf Hf O O O Hf O O Hf Hf O O Hf Hf O O O Hf O O Hf O O Hf O O O O O Hf Hf O O Hf O O Hf O O Hf Hf O O O O O O O O O O O Hf O O O Pm O Pm Ce Pm O O Pm O O O O Ce Pm O O O O Pm O O", "tags": "000110000011010101110110011001011111011101001111100011011110010010101010121212222212222122112112112121211122111211212122112212222111211211211122111111111111111111111", "positions_angstrom": [[0.76, 0.581, 6.17], [4.452, 4.374, 8.335], [8.65, 3.185, 7.058], [1.292, 0.604, 13.173], [9.472, 4.533, 10.846], [4.683, 7.5, 6.869], [5.706, 1.906, 6.262], [0.191, 9.733, 6.876], [2.17, 0.05, 5.517], [8.631, 1.666, 6.469], [6.842, 6.11, 10.903], [4.757, 8.181, 10.763], [9.533, 9.768, 8.019], [7.274, 7.657, 14.828], [4.379, 6.017, 6.256], [7.947, 4.957, 11.138], [1.183, 1.844, 7.095], [1.284, 0.147, 11.606], [0.242, 8.27, 11.442], [7.318, 3.673, 14.441], [5.341, 3.475, 5.997], [5.482, 10.364, 9.936], [3.931, 5.399, 11.223], [3.704, 10.429, 7.772], [3.813, 7.754, 8.225], [8.135, 2.552, 13.586], [10.486, 5.666, 11.393], [9.352, 4.511, 7.662], [2.787, 3.875, 6.359], [2.782, 2.248, 17.322], [4.206, 8.718, 5.878], [8.329, 6.517, 14.302], [10.323, 9.905, 9.448], [1.316, 6.754, 13.438], [7.747, 3.843, 15.998], [6.645, 7.003, 12.23], [7.197, 1.58, 5.719], [6.976, 9.72, 11.937], [3.56, 3.368, 9.39], [5.434, 5.387, 10.646], [8.646, 0.603, 7.712], [10.218, 1.142, 13.381], [1.56, 3.396, 7.306], [2.054, 3.38, 8.851], [3.471, 7.855, 9.798], [9.692, 8.899, 15.928], [0.155, 6.95, 12.357], [9.736, 2.716, 13.231], [2.283, 8.938, 9.915], [7.62, 7.162, 8.018], [9.89, 1.242, 5.476], [4.726, 0.668, 8.802], [5.474, 9.573, 11.379], [3.874, 5.654, 12.817], [8.622, 8.436, 8.014], [0.901, 9.459, 10.578], [7.239, 6.927, 9.564], [3.923, 1.82, 9.62], [9.255, 7.249, 13.185], [9.582, 4.357, 9.258], [0.354, 4.46, 7.027], [5.746, 3.368, 14.573], [4.675, 0.869, 5.542], [4.265, 4.461, 6.711], [9.833, 3.179, 11.674], [3.661, 10.243, 6.147], [2.981, 6.426, 10.386], [8.454, 5.859, 7.433], [5.888, 0.141, 18.977], [5.608, 1.663, 7.879], [3.427, 3.912, 10.91], [6.298, 7.531, 7.13], [6.449, 8.536, 17.18], [6.534, 1.558, 24.522], [2.373, 1.76, 13.512], [5.096, 1.557, 22.996], [8.411, 7.791, 16.993], [10.352, 5.052, 22.992], [6.208, 10.306, 22.709], [8.979, 5.051, 24.46], [3.682, 6.812, 22.516], [10.346, 1.556, 22.993], [6.289, 2.094, 17.336], [5.094, 8.558, 23.001], [3.68, 10.31, 22.513], [7.682, 10.305, 24.094], [8.941, 3.297, 22.508], [6.336, 5.595, 19.428], [7.684, 6.805, 24.094], [7.685, 3.302, 24.092], [2.503, 3.033, 18.707], [5.076, 3.902, 18.717], [3.723, 8.562, 24.474], [3.556, 3.646, 20.272], [7.633, 7.082, 19.967], [8.934, 6.807, 22.509], [3.466, 6.954, 20.474], [3.943, 9.924, 19.232], [1.282, 8.557, 24.521], [10.045, 4.912, 20.76], [2.432, 6.807, 24.098], [9.291, 2.966, 20.234], [6.217, 3.305, 22.7], [0.008, 1.451, 20.892], [7.52, 3.968, 19.696], [6.28, 2.25, 19.371], [0.968, 3.304, 22.701], [6.54, 5.053, 24.521], [1.069, 10.218, 20.389], [2.422, 5.287, 20.416], [2.369, 8.579, 20.25], [2.433, 3.305, 24.095], [3.724, 3.139, 16.282], [1.538, 5.449, 15.995], [0.961, 6.807, 22.708], [5.024, 8.612, 20.743], [0.959, 10.308, 22.707], [9.566, 6.76, 20.202], [2.429, 10.308, 24.098], [8.975, 8.557, 24.464], [3.923, 8.241, 15.197], [4.876, 7.334, 16.991], [3.724, 1.557, 24.47], [3.69, 3.303, 22.512], [5.641, 4.04, 16.57], [6.209, 6.808, 22.71], [1.288, 5.054, 24.521], [10.346, 8.558, 22.994], [5.1, 5.054, 22.997], [1.353, 2.108, 16.508], [8.4, 9.722, 18.116], [10.129, 8.596, 20.844], [8.931, 10.308, 22.507], [4.574, 6.555, 18.833], [4.913, 2.039, 20.76], [6.535, 8.556, 24.524], [4.987, 5.162, 20.934], [7.864, 1.463, 20.304], [1.282, 1.56, 24.522], [8.434, 0.832, 15.957], [6.813, 0.161, 16.998], [2.697, 0.686, 20.068], [3.728, 5.056, 24.466], [8.974, 1.552, 24.466], [1.29, 7.713, 15.52], [6.132, 10.363, 15.148], [10.138, 4.289, 16.666], [10.18, 0.566, 17.082], [8.099, 9.991, 13.856], [9.715, 6.799, 18.222], [1.563, 9.91, 14.251], [7.494, 9.618, 20.439], [4.722, 5.736, 15.679], [0.01, 3.669, 14.262], [3.559, 0.809, 17.447], [9.226, 6.305, 15.648], [5.082, 7.361, 13.654], [3.866, 0.263, 14.812], [9.731, 2.619, 18.342], [7.65, 5.145, 13.798], [3.575, 8.654, 17.761], [6.63, 5.858, 17.446], [2.529, 4.196, 14.389], [4.548, 9.706, 12.728], [0.689, 10.015, 18.469]]}, "structure_after_r2SCAN": {"cell_angstrom": [10.5, 10.5, 30.0], "elements": "Si O O Si Si Si Si O O Si Si O Si O O O O O O Si O O Si O O O O Si O Si O Si O O O O O O Si O O O Si O Si O Si Si O Si O Si Si O O Si O O O O O O O Si O Si O O O O O O O O O Hf Hf Hf O O O Hf O Hf O Hf O Hf Hf Hf O O O Hf O O Hf Hf O O Hf Hf O O O Hf O O Hf O O Hf O O O O O Hf Hf O O Hf O O Hf O O Hf Hf O O O O O O O O O O O Hf O O O Pm O Pm Ce Pm O O Pm O O O O Ce Pm O O O O Pm O O", "tags": "000110000011010101110110011001011111011101001111100011011110010010101010121212222212222122112112112121211122111211212122112212222111211211211122111111111111111111111", "positions_angstrom": [[0.76, 0.581, 6.17], [4.452, 4.374, 8.335], [8.65, 3.185, 7.058], [1.183, 0.69, 13.137], [9.364, 4.547, 10.828], [4.683, 7.5, 6.869], [5.706, 1.906, 6.262], [0.191, 9.733, 6.876], [2.17, 0.05, 5.517], [8.631, 1.666, 6.469], [6.761, 6.09, 10.863], [4.718, 8.186, 10.771], [9.533, 9.768, 8.019], [7.208, 7.804, 14.726], [4.379, 6.017, 6.256], [7.795, 4.857, 11.046], [1.183, 1.844, 7.095], [1.172, 0.26, 11.566], [0.386, 8.28, 11.344], [7.328, 3.877, 14.383], [5.341, 3.475, 5.997], [5.507, 10.355, 9.911], [3.826, 5.467, 11.171], [3.704, 10.429, 7.772], [3.813, 7.754, 8.225], [8.095, 2.68, 13.581], [10.285, 5.752, 11.381], [9.352, 4.511, 7.662], [2.787, 3.875, 6.359], [2.57, 2.432, 17.021], [4.206, 8.718, 5.878], [8.322, 6.726, 14.178], [10.318, 9.936, 9.432], [1.203, 6.744, 13.424], [7.693, 4.071, 15.951], [6.594, 6.935, 12.231], [7.197, 1.58, 5.719], [6.848, 9.662, 12.03], [3.558, 3.372, 9.392], [5.312, 5.481, 10.563], [8.646, 0.603, 7.712], [10.118, 1.232, 13.408], [1.56, 3.396, 7.306], [2.054, 3.38, 8.851], [3.435, 7.908, 9.78], [9.462, 9.169, 15.783], [0.101, 7.036, 12.296], [9.689, 2.826, 13.222], [2.35, 9.1, 9.879], [7.62, 7.162, 8.018], [9.89, 1.242, 5.476], [4.726, 0.668, 8.802], [5.395, 9.611, 11.361], [3.761, 5.768, 12.752], [8.622, 8.436, 8.014], [0.935, 9.545, 10.534], [7.234, 6.938, 9.565], [3.943, 1.828, 9.639], [9.23, 7.533, 13.09], [9.582, 4.357, 9.258], [0.354, 4.46, 7.027], [5.74, 3.662, 14.425], [4.675, 0.869, 5.542], [4.265, 4.461, 6.711], [9.801, 3.22, 11.656], [3.661, 10.243, 6.147], [2.862, 6.502, 10.351], [8.454, 5.859, 7.433], [5.559, 0.319, 18.792], [5.608, 1.663, 7.879], [3.372, 3.958, 10.894], [6.298, 7.531, 7.13], [6.144, 8.689, 16.968], [6.159, 1.753, 24.317], [2.274, 1.82, 13.509], [4.721, 1.752, 22.791], [8.171, 8.017, 16.847], [9.976, 5.247, 22.787], [5.833, 10.5, 22.504], [8.604, 5.246, 24.255], [3.307, 7.007, 22.312], [9.971, 1.751, 22.788], [6.033, 2.294, 17.16], [4.718, 8.753, 22.797], [3.305, 10.505, 22.309], [7.306, 10.5, 23.889], [8.565, 3.491, 22.304], [6.033, 5.794, 19.262], [7.309, 6.999, 23.889], [7.309, 3.496, 23.887], [2.34, 3.123, 18.464], [4.806, 4.104, 18.534], [3.348, 8.757, 24.269], [3.261, 3.818, 20.043], [7.293, 7.338, 19.774], [8.559, 7.001, 22.304], [3.109, 7.083, 20.267], [3.641, 10.011, 19.043], [0.907, 8.752, 24.316], [9.698, 5.127, 20.591], [2.056, 7.001, 23.894], [8.984, 3.188, 20.037], [5.842, 3.5, 22.496], [-0.291, 1.66, 20.689], [7.187, 4.154, 19.574], [5.973, 2.438, 19.195], [0.592, 3.499, 22.496], [6.164, 5.247, 24.317], [0.778, 10.417, 20.227], [2.076, 5.441, 20.134], [2.044, 8.739, 20.049], [2.058, 3.499, 23.89], [3.524, 3.396, 16.053], [1.434, 5.71, 15.989], [0.585, 7.001, 22.503], [4.704, 8.823, 20.537], [0.583, 10.502, 22.503], [9.217, 6.978, 20.043], [2.054, 10.502, 23.893], [8.6, 8.751, 24.259], [3.717, 8.378, 15.006], [4.578, 7.496, 16.81], [3.349, 1.752, 24.265], [3.314, 3.498, 22.308], [5.473, 4.236, 16.384], [5.834, 7.002, 22.506], [0.912, 5.249, 24.316], [9.97, 8.752, 22.789], [4.725, 5.249, 22.792], [1.075, 2.388, 16.33], [8.071, 9.874, 17.97], [9.777, 8.817, 20.648], [8.555, 10.502, 22.302], [4.284, 6.756, 18.662], [4.596, 2.221, 20.576], [6.16, 8.75, 24.319], [4.629, 5.371, 20.736], [7.601, 1.617, 20.016], [0.907, 1.755, 24.318], [8.164, 1.04, 15.86], [6.522, 0.341, 16.848], [2.413, 0.823, 19.778], [3.353, 5.25, 24.261], [8.599, 1.746, 24.262], [1.015, 7.885, 15.404], [5.947, 10.507, 14.978], [10.04, 4.528, 16.518], [9.915, 0.861, 16.974], [7.978, 10.171, 13.885], [9.407, 6.969, 18.08], [1.434, 9.946, 14.162], [7.142, 9.823, 20.237], [4.54, 5.943, 15.444], [-0.038, 3.83, 14.208], [3.301, 0.963, 17.022], [9.235, 6.57, 15.528], [4.976, 7.499, 13.535], [3.665, 0.287, 14.671], [9.512, 2.946, 18.169], [7.853, 5.269, 13.695], [3.207, 8.799, 17.522], [6.344, 6.023, 17.287], [2.347, 4.522, 14.327], [4.366, 9.804, 12.611], [0.334, 10.2, 18.323]]}, "notes_on_the_results": {"known_limit": "Where our DFT code holds a lanthanide's 4f shell in the core, it uses pslibrary's PAW files with an added f projector. That projector was set by agreement with VASP, so a repeat in VASP isn't wholly independent. "}, "run_times": ["melt and quench of 2 cells with the learned potential PET-MAD, 64 runs (165 atoms): 2,588 to 6,067 s each on 4 vCPUs (AMD EPYC, Intel Xeon).", "r²SCAN relaxation in our DFT code, 128 runs (165 atoms): 529 to 2,604 s each on 16 vCPUs (AMD EPYC, Intel Xeon).", "HSE06 single point in our DFT code, 4 runs (165 atoms): 817 to 1,322 s each on 16 vCPUs (AMD EPYC, Intel Xeon)."]}